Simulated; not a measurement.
{"formula": "Ca3GaP", "space_group": "Pnma", "property": "orbital make-up of the electronic states", "method": {"name": "r²SCAN+rVV10, with Löwdin's projections of the states", "program": "our DFT code", "known_error": "In our tests on 61 crystals, our DFT code and VASP agreed within 0.05 eV on a centre and 1 point on a share nine times in ten, but another choice of orbitals often changes a share by 10 to 60% of itself, and typically moves a centre by 0.1 eV, or by 0.3 for an early metal's d and 0.7 for a metal's p."}, "notes": ["Our DFT code projects the states on free atoms' orbitals, made orthogonal by Löwdin's method, and our own script averages over energy, so counts and shares are approximate.", "A shell's centre is the mean energy of the middle 80% of its filled states, over all its element's atoms, and its marks are the means around their 10% and 90% points. Its count includes its share of the bonds, so a formally empty shell has one too.", "Energies are from the Fermi level, and states are counted down to −17 eV. A shell may have gaps between its marks, so its centre is a mean and needn't be a level. Weight in a distant band can pull a mark far out, and the centre too.", "Densities of states are of both spins, and are converged to about 5%, except beside narrow peaks and in dips. Those at the Fermi level are averaged over about 0.1 eV, so beside a steep edge they take in its tail.", "The rest of the states lies in shells that aren't named, such as most elements' outer s, or in no orbital, as between the atoms. Most metals' empty p shells aren't projected on, so their neighbours' counts and shares take in part of that weight.", "The empty d shell of Ca is projected on for the shares, and not for the counts.", "The d shell of Ca is wide enough to take in part of the neighbours' states, so its weight at the Fermi level can be too high."], "values": {"filled_shells": {"Ga 4s": {"electrons_per_atom": 1.7, "centre_eV": -5.75, "lower_mark_eV": -6.4, "upper_mark_eV": -3.7}, "Ga 4p": {"electrons_per_atom": 3.1, "centre_eV": -0.96, "lower_mark_eV": -2.5, "upper_mark_eV": -0.2}, "P 3p": {"electrons_per_atom": 5.0, "centre_eV": -2.3, "lower_mark_eV": -3.1, "upper_mark_eV": -1.4}}, "states_at_the_fermi_level_per_eV_per_atom": 0.31, "mean_states_per_eV_per_atom_in_ranges_from_the_fermi_level": {"−1.5 to 0 eV": 0.49, "−0.3 to 0 eV": 0.45, "0 to 0.3 eV": 0.3, "0 to 1.5 eV": 0.47}, "shares_at_the_fermi_level_percent": {"Ga 4p": 54, "Ca 3d": 34, "P 3p": 5, "Ga 4s": 2, "the rest": 7}, "states_at_the_fermi_level_per_eV_per_atom_of_its_element": {"Ca 3d": 0.17, "Ga 4s": 0.025, "Ga 4p": 0.83, "P 3p": 0.073}}, "structure": {"cell": {"a": 7.284, "b": 4.407, "c": 16.977}, "sites": [["Ca", "4c", 0.0188, 0.25, 0.0991], ["Ca", "4c", 0.1594, 0.25, 0.7079], ["Ca", "4c", 0.364, 0.25, 0.9448], ["Ga", "4c", 0.1425, 0.25, 0.2962], ["P", "4c", 0.2676, 0.25, 0.5406]], "relaxed_in": "r²SCAN+rVV10", "starting_structure": "a calculated one from the Open Quantum Materials Database"}, "ground_state": {"method": "r²SCAN+rVV10", "program": "our DFT code", "energy_above_hull_meV_per_atom": 86, "magnetic_order": "none"}, "notes_on_the_results": {"notes": ["Within 1.5 eV of the Fermi level the density of states, per eV and atom and averaged over about 0.1 eV, is highest (0.81) at +1.40 eV. Within 1.5 eV of the Fermi level it is lowest (0.26) at +1.05 eV."]}, "run_times": {"this_property": ["Our DFT code, r²SCAN+rVV10 single point with density of states, 2 runs (20 atoms, 120 k-points, 540-point k-mesh for the density of states): 1.8 to 2.1 min each on 16 vCPUs (Intel Xeon).", "Of these, the runs added for the analysis of the shells (methods run: r²SCAN+rVV10) used 28 vCPU-minutes.", "Of these, the runs added for the analysis of the Fermi level (methods run: r²SCAN+rVV10) used 33 vCPU-minutes.", "A calculation may also rest on runs that weren't added for it."]}}